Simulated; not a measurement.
{"formula": "Ca5Al2Sb6", "space_group": "Pbam", "property": "point defect", "of": {"defect": "Se on Sb's site", "site": ["Sb", "4h", 0.1562, 0.0939, 0.5]}, "method": {"name": "DD-RSH-CAM supercell at one k-point, with the atoms held where r²SCAN+rVV10 left them after a search in PBEsol, and corrected for its size", "program": "VASP 6.6.1, with our DFT code for the band gap and the permittivities, and pydefect 0.10.1 for the correction", "known_error": "Seventeen donors' levels were 0.19 eV from measured ones on average, but the six deeper than 0.1 eV were 0.4 off and the worst 1.7."}, "notes": ["Those differ slightly, which adds to the error of any difference between the runs, and can by itself fail a check.", "VASP then ran DD-RSH-CAM on four of the defect's structures and on the perfect cell, with the atoms held. Those are the states that were stable in r²SCAN or might become so, and the hybrid hasn't tested any other charge. The valence-band top is the perfect cell's highest level, moved by r²SCAN's step from its k-point to the true top, and the gap of 0.6 eV is DD-RSH-CAM's by our DFT code. These values leave out spin–orbit coupling, which narrows the ground state's gap by 0.06 eV. DD-RSH-CAM's share of exact exchange falls from 100% at short range to 8% at long range, which is the inverse of the crystal's electronic permittivity, and is half way between at 0.4 Å.", "Only the nearest neighbours are listed, so longer bonds may be left out.", "A shallow level's depth isn't the hybrid's own, since the model takes its mass and permittivity from the study in r²SCAN."], "caution": "Some of these results are doubtful; see the notes after them.", "structure": {"cell": {"a": 12.033, "b": 14.018, "c": 4.456}, "sites": [["Ca", "2a", 0, 0, 0], ["Ca", "4g", 0.0922, 0.2477, 0], ["Ca", "4g", 0.1742, 0.513, 0], ["Al", "4h", 0.169, 0.7117, 0.5], ["Sb", "4g", 0.1612, 0.8212, 0], ["Sb", "4h", 0.0241, 0.4002, 0.5], ["Sb", "4h", 0.1562, 0.0939, 0.5]], "relaxed_in": "r²SCAN+rVV10", "starting_structure": "a calculated one from the Materials Project"}, "values": {"host_band_gap_eV": 0.62, "stable_charges": [1, 0], "further_charges_may_be_stable": true, "transition_levels": [{"charges": "+1/0", "above_valence_band_eV": 0.6, "below_conduction_band_eV": 0.02, "kind": "shallow donor"}]}, "ground_state": {"method": "r²SCAN+rVV10", "program": "our DFT code", "energy_above_hull_meV_per_atom": 0, "magnetic_order": "none"}, "notes_on_the_results": {"notes": ["Charges from +1 to −1 were calculated, in a supercell of 78 atoms whose images lie 12.0 Å apart. There, at one mean-value k-point, away from Γ, VASP relaxed 13 defect structures with PBEsol, and then, with r²SCAN+rVV10, the best at each charge that the defect held. A relaxation stops, often at its first step in the second functional, once it is predicted to gain under 4 meV more in the first or 8 meV in the second, and that gain is counted. One that runs out of steps may have up to 50 meV left. The size correction (after Kumagai and Oba) uses a static permittivity of 15.3 to 18.9 by axis, from our DFT code's perturbation theory with r²SCAN. That functional gives this crystal a direct gap of only 0.39 eV, so the permittivity is a rough one, from a coarse k-mesh that avoids the points of high symmetry. Of three sites it is on the one that is lowest at a charge of +1, by 0.24 and 0.51 eV in PBEsol. Its other charges were started only there, and on another site its levels may differ.", "As the Fermi level rises through the gap, the defect's charge goes from +1 to 0. (+1/0) is shallow: no deeper state of its electron was found, and a hydrogen-like model with a calculated band mass of 0.38 free-electron masses binds it by roughly 0.019 eV. No negative state was found to be stable in the gap (but no starting structure put a second electron into the first one's distortion).", "Counting from the valence-band top, the study from r²SCAN+rVV10's energies, in HSE06's gap of 0.6 eV, has (+1/0) at 0.44 eV. That puts (+1/0) 0.19 eV below HSE06's conduction-band bottom. That study's energy at a charge of 0 isn't plain r²SCAN's, whose self-interaction tends to spread a carrier. The trapped electron's energy is taken from its orbital, as calculated in the same structure without that carrier. Not all of that study's levels are settled.", "At a charge of +1, it has 1 Al at 2.53 Å and 6 Ca at 3.12 to 3.30 Å, where Sb had 1 Al at 2.67 Å and 6 Ca at 3.19 to 3.23 Å.", "At a charge of −1 the extra electrons spread widely from each of the search's usual starting structures that settled in PBEsol, whose conduction band lies too low. So four distorted starting structures were relaxed again at a k-point where that band lies 0.17 eV higher. None gave a settled structure with those electrons localised in the gap. A DX centre isn't ruled out.", "The remaining notes are on the crystal's structure and ground state.", "The ground state's band edges weren't searched for again with spin–orbit coupling, so its gap with that may be too wide.", "In r²SCAN+rVV10, a gap as narrow as this crystal's is often half the real one, or less."]}, "run_times": {"this_property": ["Our DFT code, r²SCAN DFPT permittivity and Born charges with their ground state (26 atoms, 81 k-points, 216-point k-mesh for the density and further k-points of its own for the field's response): 3.6 min on 16 vCPUs (AMD EPYC).", "Our DFT code, RPA@r²SCAN dielectric matrix at one q-point with its ground state (26 atoms, 2 k-points, 3,135 empty bands, 100 eV screening cutoff): 4.3 min on 16 vCPUs (Intel Xeon).", "Our DFT code, DD-RSH-CAM single point (26 atoms, 12 k-points): 3.6 min on 32 vCPUs (Intel Xeon).", "Our DFT code, DD-RSH-CAM's screened stand-in single point with band energies (26 atoms, 12 k-points, bands at 3 k-points): 5.0 min on 32 vCPUs (Intel Xeon).", "Our DFT code, r²SCAN single point, 2 runs (26 atoms): 22 s (12 k-points) and 56 s (81 k-points) on 4 vCPUs (Intel Xeon).", "Our DFT code, r²SCAN single point with band energies (26 atoms, 40 k-points, bands at 71 k-points): 4 s on one H100 GPU.", "Our DFT code, r²SCAN single point with band energies, 2 runs (26 atoms, 40 k-points): 28 s (bands at 12 k-points) and 73 s (bands at 7 k-points) on 4 vCPUs.", "Our DFT code, HSE06 single point with band energies (26 atoms, 12 k-points, bands at 2 k-points): 4.8 min on 32 vCPUs (Intel Xeon).", "Our DFT code, r²SCAN single point with band energies (26 atoms, 32 k-points, bands at 4 k-points): 11 s on 16 vCPUs (Intel Xeon).", "Our DFT code, r²SCAN DFPT permittivity and Born charges with their ground state (26 atoms, 12 k-points): 5.2 min on 16 vCPUs (AMD EPYC).", "Our DFT code, r²SCAN DFPT Γ-point phonons with their ground state (26 atoms, 12 k-points): 36 min on 16 vCPUs (Intel Xeon).", "pydefect, finite-size charge corrections, 20 runs: 2 to 4 s each on 4 vCPUs, summing to 53 s.", "Its runs, timed or not, include those on the perfect crystal, and the semilocal search for the defect's structures."]}}